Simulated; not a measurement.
{"formula": "C11H10O3", "space_group": "P2_1", "property": "point defect", "of": {"defect": "F on O's site", "site": ["O", "2a", 0.1309, 0.4998, 0.0206]}, "method": {"name": "HSE06 supercell at one k-point, with the atoms held where r²SCAN+rVV10 left them after a search in PBEsol, and corrected for its size", "program": "VASP 6.6.1, with our DFT code for the band gap and the permittivities, and pydefect 0.10.1 for the correction"}, "notes": ["Only the nearest neighbours are listed, so longer bonds may be left out.", "The remaining notes are on the crystal's structure and ground state.", "In a crystal of molecules, the gap in r²SCAN+rVV10 was typically 35 to 45% narrower than by G₀W₀ in our tests."], "caution": "Some of these results are doubtful; see the notes after them.", "values": {"host_band_gap_eV": 2.65, "stable_charges": [1, 0], "transition_levels": [{"charges": "+1/0", "above_valence_band_eV": 0.54, "below_conduction_band_eV": 2.1}]}, "structure": {"cell": {"a": 7.107, "b": 6.103, "c": 10.294, "beta": 99.34}, "sites": [["C", "2a", 0.0067, 0.0001, 0.0682], ["C", "2a", 0.0017, 0.5, 0.7923], ["C", "2a", 0.058, 0.5159, 0.5076], ["C", "2a", 0.0956, 0.5032, 0.3801], ["C", "2a", 0.1714, 0.481, 0.75], ["C", "2a", 0.2097, 0.9963, 0.0342], ["C", "2a", 0.2024, 0.4715, 0.615], ["C", "2a", 0.2764, 0.4428, 0.3565], ["C", "2a", 0.3842, 0.4126, 0.5898], ["C", "2a", 0.3901, 0.9841, 0.8632], ["C", "2a", 0.4201, 0.3972, 0.4616], ["H", "2a", -0.0144, 0.5377, 0.297], ["H", "2a", 0.0834, 0.0607, 0.4752], ["H", "2a", 0.1325, 0.0081, 0.2744], ["H", "2a", 0.2981, 0.4667, 0.8247], ["H", "2a", 0.301, 0.4314, 0.2555], ["H", "2a", 0.3592, 0.9915, 0.7563], ["H", "2a", 0.4794, 0.1216, 0.9023], ["H", "2a", 0.4607, 0.8304, 0.8955], ["H", "2a", 0.4389, 0.8506, 0.5556], ["H", "2a", 0.4966, 0.3815, 0.6723], ["O", "2a", 0.1309, 0.4998, 0.0206], ["O", "2a", 0.2066, 0.9955, 0.9054], ["O", "2a", 0.3533, 0.9928, 0.116]], "relaxed_in": "r²SCAN+rVV10", "starting_structure": "a measured one from the Crystallography Open Database"}, "ground_state": {"method": "r²SCAN+rVV10", "program": "our DFT code", "energy_above_hull_meV_per_atom": 234, "magnetic_order": "none"}, "notes_on_the_results": {"notes": ["Charges from +1 to −1 were calculated, in a supercell of 96 atoms whose images lie 9.4 Å apart. There, at one mean-value k-point, away from Γ, VASP relaxed twelve defect structures with PBEsol, and then, with r²SCAN+rVV10, the best at each charge that the defect held. A relaxation stops, often at its first step in the second functional, once it is predicted to gain under 4 meV more in the first or 8 meV in the second, and that gain is counted. One that runs out of steps may have up to 50 meV left. The size correction (after Kumagai and Oba) uses a static permittivity of 3.2 to 5.3 by axis. Of three sites it is on the one that is lowest at a charge of +1, by 0.49 and 0.55 eV in PBEsol. Its other charges were started only there, and on another site its levels may differ.", "VASP then ran HSE06 on three of the defect's structures and on the perfect cell, with the atoms held. Those are the states that were stable in r²SCAN or might become so, and the hybrid hasn't tested any other charge. The valence-band top is the perfect cell's highest level, moved by r²SCAN's step from its k-point to the true top, and the gap of 2.6 eV is HSE06's by our DFT code.", "As the Fermi level rises through the gap, the defect's charge goes from +1 to 0. (+1/0) lies 0.54 eV above the valence-band top and 2.10 eV below the conduction-band bottom. No negative state was found to be stable in the gap (though the crossing (0/−1) lies only 0.19 eV inside the conduction band).", "Counting from the valence-band top, the study from r²SCAN+rVV10's energies, in the same gap, has (+1/0) at 0.50 eV.", "At a charge of +1, it has 1 C at 1.34 Å, where O had 1 C at 1.23 Å. At a charge of 0, with one unpaired electron and 44% of the atoms' spin on two C, it has 1 C at 1.37 Å, where O had 1 C at 1.23 Å.", "At a charge of +1, HSE06 leaves a force of 0.8 eV/Å, net of any in the perfect cell, on an atom, so that state might gain up to some tenths of an eV by relaxing.", "HSE06 often makes so wide a gap too narrow, by a few tenths of an eV or, in the widest, by over 2 eV, so levels may lie further from one edge or both than is given, and one just inside the true gap may be missed.", "The remaining notes are on the crystal's structure and ground state.", "Its volume ends 9% smaller and its cell's b ends 7% shorter than in the measured structure from which it began. The calculation leaves out thermal and zero-point expansion."], "on_the_method": {"known_error": "Twenty donors' levels were 0.13 eV from measured ones on average, but the eight deeper than 0.1 eV were 0.3 off and the worst 1.2."}}, "run_times": {"this_property": ["Our DFT code, r²SCAN single point, 2 runs (48 atoms): 10 s (24 k-points) and 17 s (90 k-points) on 16 vCPUs (Intel Xeon).", "Our DFT code, r²SCAN single point with band energies, 3 runs (48 atoms): from 15 s (48 k-points, bands at 4 k-points) to 19 s (24 k-points, bands at 76 k-points) on 16 vCPUs, summing to 52 s.", "Our DFT code, HSE06 single point with band energies (48 atoms, 24 k-points, bands at 2 k-points): 8.4 min on 16 vCPUs (Intel Xeon).", "Our DFT code, r²SCAN DFPT Γ-point phonons, permittivity and Born charges with their ground state (48 atoms, 36 k-points, further k-points of its own for the field's response): 3.9 min on 16 vCPUs (Intel Xeon).", "pydefect, finite-size charge corrections, 13 runs: 2 to 3 s each on 4 vCPUs (AMD EPYC), summing to 29 s.", "Its runs, timed or not, include those on the perfect crystal, and the semilocal search for the defect's structures."]}}